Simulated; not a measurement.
{"formula": "TaF5", "space_group": "Pnma", "property": "orbital make-up of the electronic states", "method": {"name": "r²SCAN+rVV10, with Löwdin's projections of the states", "program": "our DFT code", "known_error": "In our tests on 61 crystals, our DFT code and VASP agreed within 0.05 eV on a centre and 1 point on a share nine times in ten, but another choice of orbitals often changes a share by 10 to 60% of itself, and typically moves a centre by 0.1 eV, or by 0.3 for an early metal's d and 0.7 for a metal's p."}, "notes": ["Our DFT code projects the states on free atoms' orbitals, made orthogonal by Löwdin's method, and our own script averages over energy, so counts and shares are approximate.", "A shell's centre is the mean energy of the middle 80% of its filled states, over all its element's atoms, and its marks are the means around their 10% and 90% points. Its count includes its share of the bonds, so a formally empty shell has one too.", "What a shell has below the lowest energy that is counted, as in the 2s bands of N, O and F, is left out, so its count can be short.", "Energies are from the valence-band top, and states are counted down to −12 eV. A shell may have gaps between its marks, so its centre is a mean and needn't be a level. Weight in a distant band can pull a mark far out, and the centre too.", "The shares of the highest filled and the lowest empty state are means over any states that are degenerate with them. Those within 0.3 eV can differ, since a flatter band nearby can outweigh that state.", "The rest of the states lies in shells that aren't named, such as most elements' outer s, or in no orbital, as between the atoms. Most metals' empty p shells aren't projected on, so their neighbours' counts and shares take in part of that weight.", "These states are calculated without spin–orbit coupling, which would split Ta 5d.", "The remaining notes are on the crystal's structure and ground state.", "The gap of a halide in r²SCAN+rVV10 is typically 25 to 35% too narrow, by our tests."], "caution": "The crystal's structure or ground state is in some doubt; see the notes after the results.", "values": {"filled_shells": {"Ta 5d": {"electrons_per_atom": 2.0, "centre_eV": -2.82, "lower_mark_eV": -4.2, "upper_mark_eV": -1.8}, "F 2p": {"electrons_per_atom": 5.5, "centre_eV": -1.47, "lower_mark_eV": -3.4, "upper_mark_eV": -0.2}}, "shares_within_0.3_eV_of_the_valence_band_top_percent": {"F 2p": 99, "Ta 5d": 1, "the rest": 1}, "shares_within_0.3_eV_of_the_conduction_band_bottom_percent": {"Ta 5d": 78, "F 2p": 19, "the rest": 3}, "shares_of_the_highest_filled_state_percent": {"F 2p": 99, "Ta 5d": 1}, "shares_of_the_lowest_empty_state_percent": {"Ta 5d": 78, "F 2p": 18, "the rest": 4}}, "structure": {"cell": {"a": 13.38, "b": 5.622, "c": 4.806}, "sites": [["Ta", "4c", 0.0943, 0.25, 0.1776], ["F", "4a", 0, 0, 0], ["F", "4c", 0.1461, 0.25, 0.8172], ["F", "4c", 0.493, 0.25, 0.0552], ["F", "8d", 0.1717, 0.0058, 0.308]], "relaxed_in": "r²SCAN+rVV10", "starting_structure": "a guess, made by putting other elements into another crystal's structure, and relaxing or resizing it with learned potentials"}, "ground_state": {"method": "r²SCAN+rVV10", "program": "our DFT code", "energy_above_hull_meV_per_atom": 16, "magnetic_order": "none"}, "notes_on_the_results": {"notes": ["The remaining notes are on the crystal's structure and ground state.", "The crystal's relaxation began in space group P2_12_12_1 with 24 atoms in the primitive cell, and ended within 0.03 Å of the higher symmetry of space group Pnma.", "The crystal lies 16 meV per atom above another structure of this formula, a measured one (COD 1528377) in space group C2/m."]}, "run_times": {"this_property": ["Our DFT code, r²SCAN+rVV10 single point with density of states (24 atoms, 75 k-points, 600-point k-mesh for the density of states): 88 s on 16 vCPUs (AMD EPYC)."]}}